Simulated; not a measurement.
{"formula": "SrCaSbF2", "space_group": "I4mm", "property": "electric field gradients and quadrupole couplings", "method": {"name": "r²SCAN", "program": "dft", "known_error": "In our tests on 74 crystals, 83 quadrupole couplings of various elements lay typically 10% from the measured ones, and within 25% four times in five, though small ones can be far off."}, "notes": ["The gradients are for atoms at rest. Vzz is the tensor's principal value of largest size. A coupling is the size of eQVzz/h, for the isotope's tabulated quadrupole moment Q (Stone, IAEA, INDC(NDS)-0833, 2021).", "Spin–orbit coupling is left out, which can move the gradients at and beside Sb. In our tests it moved some heavy elements' by next to nothing, and Bi's in Bi₂Se₃ by over half."], "caution": "Some of these results are doubtful; see the notes after them.", "structure": {"cell": {"a": 3.916, "c": 13.882}, "sites": [["Sr", "2a", 0, 0, 0], ["Ca", "2a", 0, 0, 0.3022], ["Sb", "2a", 0, 0, 0.6548], ["F", "4b", 0, 0.5, 0.3929]], "relaxed_in": "r²SCAN", "starting_structure": "a calculated one from the Alexandria database"}, "values": {"sites": {"Sr": {"Vzz_1e21_V_per_m2": -2.23, "asymmetry": 0.0, "isotope": "87Sr", "quadrupole_coupling_size_MHz": 16.4, "highest_NQR_line_MHz": 2.74}, "Ca": {"Vzz_1e21_V_per_m2": 0.54, "asymmetry": 0.0, "isotope": "43Ca", "quadrupole_coupling_size_MHz": 0.531, "highest_NQR_line_MHz": 0.114}, "Sb": {"Vzz_1e21_V_per_m2": -33.8, "asymmetry": 0.0, "Vzz_axis": "along c", "isotope": "121Sb", "quadrupole_coupling_size_MHz": 444, "highest_NQR_line_MHz": 133}, "F": {"Vzz_1e21_V_per_m2": -1.6, "asymmetry": 0.47}}}, "ground_state": {"method": "r²SCAN", "program": "dft", "energy_above_hull_meV_per_atom": 39, "magnetic_order": "none"}, "notes_on_the_results": {"notes": ["By Löwdin's projections, Sb's p orbital along the axis of Vzz holds 1.49 electrons, and the two across it 1.17 each on average. These counts move charge from anions to cations, so they compare only between sites with like neighbours, and to about 0.03 electron. In our tests such counts followed large changes of a gradient, but not always those of about 10%.", "At Sr, Ca and F, a coarser mesh of k-points may change the gradient by up to a quarter, or by 0.04 × 10²¹ V/m² where it is small."]}, "run_times": {"this_property": ["r²SCAN single point with electric field gradients, 2 runs (5 atoms): 25 s (1,728 k-points) and 51 s (3,888 k-points) on 4 vCPUs (Intel Xeon).", "r²SCAN single point (5 atoms, 800 k-points): 18 s on 4 vCPUs (Intel Xeon).", "Together these used 6.3 vCPU-minutes."]}}